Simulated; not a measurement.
{"material": "amorphous SiO₂/largely crystalline HfO₂ with an oxide layer of 75% Ti and 25% Pm", "family": "dipole layers between amorphous silica and largely crystalline hafnia", "design": {"dopant": "Ti", "codopant": "Pm", "share": 25}, "added_cations_1e14_per_cm2": {"Pm": 1.81, "Ti": 5.44}, "method": "Learned potentials made this structure. NEP89 quenched the two films, and PET-MAD relaxed them, and then, with every mass set to 25 u, melted the middle of the stack at 5000 K, held it at 3200 K for 4.5 ps, cooled it to 1400 K in 9 ps and then to 100 K, and relaxed it. r²SCAN in our DFT code at 500 eV (PAW, Γ point, dipole correction) then relaxed it for up to 12 steps, towards 0.12 eV/Å. Atoms tagged 0 stayed where the potentials put them, and those tagged 2 moved as one body. The undoped stacks' and crystalline oxides' values were calculated beforehand in our DFT code, with the same PAW files. A threshold shift is the vacuum step of a blank, which is the same stack with a layer of HfO₂, less this stack's. The learned potential is poor for open 4f shells, so it melted La in place of Pm, and only the DFT relaxation tells the two apart. There Pm is trivalent, with its 4f electrons held in the core, so their levels are left out of the gap.", "check_against_measurements": "This method missed its check: for six elements, differences between mean shifts were 0.32 V off, where 0.25 was allowed and predicting no change gives 0.44. That supports a large change's direction, and not its size. The other quantities are unchecked. No measured shift was compared for Pm. Measured with Ti alone, in other stacks: about +0.25 V for 1 nm of its oxide (Maeng et al., Applied Physics Letters 96, 082905, 2010).", "limits": "There is no silicon channel, gate metal or fixed charge, and the layer was put at the interface by hand. The potentials have no explicit long-range electrostatics. PET-MAD's energies favour large dipoles more than r²SCAN's do, so it probably exaggerates differences between layers. The slab's free faces can set its gap. The melt's height is fixed by an assumed volume for each oxide, which the added thickness mostly repeats.", "note": "This is one small glass. Its step scatters from glass to glass by 0.6 to 1.2 V, depending on the layer, so only the mean of many is a prediction. A state's shares are as our DFT code divides it among the atoms, and another division would give other shares.", "caution": "Some of these results are doubtful; see the notes after them.", "zero_of_the_shifts": "The blank only adds HfO₂ to HfO₂, which should shift nothing, yet its vacuum step lies 0.26 ± 0.05 V from that of the stack with no layer, for an unknown cause. So the zero of these shifts is unsure by about that much, and those from the blank were mostly more negative than the measured ones. This layer's mean shift is negative from the blank and positive from the stack with no layer, so the calculation doesn't show which way it moves a threshold.", "threshold_shift_of_all_cells_V": {"mean": -0.133, "standard_error": 0.073, "cells": 127, "mean_from_the_stack_with_no_layer": 0.135}, "r2SCAN": {"vacuum_step_hafnia_less_silica_eV": -1.274, "slab_gap_eV": 3.132, "highest_filled_state_shares": {"O": 0.94, "Si": 0.0, "Hf": 0.04, "Ti": 0.01, "Pm": 0.02}, "lowest_empty_state_shares": {"O": 0.21, "Si": 0.01, "Hf": 0.02, "Ti": 0.76, "Pm": 0.01}, "threshold_shift_V": -0.065, "largest_force_left_eV_per_angstrom": 0.47, "dopants": {"Pm": {"effective_coordination_number": 4.72, "oxygen_bond_angstrom": 2.333, "share_of_its_oxygens_on_Si": 0.64, "share_of_its_oxygens_on_Hf": 0.09}, "Ti": {"effective_coordination_number": 4.79, "oxygen_bond_angstrom": 1.898, "share_of_its_oxygens_on_Si": 0.3, "share_of_its_oxygens_on_Hf": 0.43}}, "Si_O_Si_bridges": 43, "oxygens_on_one_Si": 10, "O_O_bonds": 0}, "structure_from_the_learned_potentials": {"cell_angstrom": [10.5, 10.5, 29.0], "elements": "O Si O O O O Si O O O Si O O O Si O O Si O Si O Si O O O Si O Si Si O Si Si O O O O Si O O O O O Si O O O O O Si Si Si Si O O O O O O O O Si O O Si Si Si O O Si O Si O Hf O O O Hf Hf Hf O O O Hf Hf O O O Hf Hf O O Hf O O O O Hf O O Hf Hf Hf O O O O O O Hf O Hf O O O O O Hf O Hf Hf O Hf O Hf O O O O O O Hf O Hf O O O O O Hf Hf O O O O O Ti Pm O O O O O O Ti O Ti Pm O O Ti Ti O O O Ti O O", "tags": "10101111011001011011101010001011110111000010000100101010010000010110110022222221112212211212111112211222112221112121212121212121221122121211121111111111111111111111111", "positions_angstrom": [[4.899, 10.125, 13.517], [9.276, 6.598, 8.761], [1.649, 10.491, 10.693], [2.996, 5.014, 5.044], [9.211, 2.667, 10.093], [8.498, 8.335, 11.594], [9.029, 4.088, 14.231], [0.007, 0.47, 12.809], [1.563, 6.036, 6.775], [8.547, 6.172, 10.123], [1.204, 0.969, 11.924], [9.256, 2.443, 7.328], [2.486, 1.594, 8.768], [2.51, 1.23, 12.958], [8.118, 1.306, 7.217], [8.501, 0.191, 10.72], [4.004, 5.855, 12.278], [5.619, 5.34, 8.315], [4.128, 0.518, 11.004], [2.971, 0.395, 9.834], [6.307, 2.326, 13.85], [3.418, 9.474, 7.298], [0.242, 4.747, 10.981], [8.483, 7.932, 8.242], [1.473, 0.545, 15.356], [4.455, 5.193, 5.747], [5.246, 6.572, 5.384], [1.819, 4.564, 6.111], [7.156, 2.119, 15.279], [4.248, 5.209, 7.405], [4.719, 9.737, 11.892], [0.198, 3.329, 10.189], [6.119, 5.65, 16.665], [0.06, 4.281, 13.661], [0.328, 7.123, 8.707], [6.656, 6.406, 11.925], [7.725, 9.727, 11.772], [1.366, 6.46, 12.672], [0.644, 3.569, 8.616], [4.739, 2.2, 7.461], [10.146, 8.079, 6.333], [4.772, 8.794, 6.722], [8.194, 6.78, 11.573], [6.522, 4.073, 7.796], [7.016, 1.912, 6.183], [3.622, 9.763, 8.901], [6.17, 6.789, 7.843], [6.904, 2.134, 11.153], [5.922, 2.996, 6.705], [5.887, 7.631, 6.469], [8.007, 1.578, 10.094], [8.675, 8.676, 6.817], [3.802, 1.428, 15.351], [8.685, 10.321, 6.866], [1.118, 2.422, 11.16], [0.257, 4.085, 6.008], [2.465, 3.141, 6.632], [9.263, 6.195, 12.622], [2.119, 8.528, 7.151], [7.323, 1.287, 8.632], [10.026, 3.853, 7.462], [3.101, 0.407, 6.565], [5.366, 3.873, 5.445], [5.356, 5.527, 11.509], [0.922, 7.451, 7.214], [6.835, 3.038, 12.462], [5.577, 4.017, 12.175], [9.201, 5.213, 7.862], [0.17, 5.42, 12.456], [5.328, 5.337, 9.899], [3.167, 1.871, 7.313], [7.318, 8.254, 5.979], [9.665, 2.419, 22.427], [8.31, 9.423, 23.887], [3.06, 5.919, 23.897], [8.31, 5.918, 23.888], [9.678, 5.918, 22.42], [7.009, 4.166, 23.526], [9.678, 9.42, 22.418], [9.465, 6.085, 20.29], [4.687, 0.606, 18.424], [7.0, 9.595, 19.554], [1.763, 7.669, 23.527], [7.015, 7.67, 23.518], [3.321, 2.697, 18.003], [8.252, 0.683, 21.937], [5.86, 2.421, 23.955], [0.063, 2.814, 18.828], [8.092, 7.609, 19.72], [3.002, 4.161, 21.946], [1.131, 4.62, 19.264], [1.755, 0.671, 23.534], [10.216, 9.175, 16.706], [4.256, 9.375, 20.259], [6.662, 7.672, 18.058], [5.298, 9.479, 16.276], [5.376, 9.262, 18.324], [0.608, 2.419, 23.956], [5.531, 4.167, 22.142], [5.371, 2.436, 18.096], [7.715, 4.115, 19.866], [4.426, 5.919, 22.424], [0.282, 4.167, 22.144], [5.87, 5.924, 23.947], [8.695, 2.658, 15.017], [6.843, 6.019, 19.956], [3.014, 7.671, 21.942], [5.53, 0.673, 22.142], [4.414, 2.42, 22.433], [9.736, 0.842, 18.525], [3.002, 0.755, 19.749], [3.867, 5.931, 20.257], [5.871, 9.418, 23.948], [1.65, 2.293, 19.99], [5.541, 7.671, 22.13], [5.656, 4.155, 19.051], [7.008, 0.672, 23.526], [4.231, 2.401, 20.35], [4.425, 9.421, 22.426], [0.38, 9.611, 18.46], [3.051, 2.422, 23.915], [2.803, 7.855, 19.907], [8.252, 4.16, 21.938], [5.29, 6.068, 18.416], [0.618, 5.923, 23.951], [1.964, 0.382, 17.941], [3.059, 9.422, 23.898], [9.242, 2.511, 20.399], [0.282, 0.674, 22.143], [3.001, 0.683, 21.948], [3.035, 4.017, 19.687], [7.045, 2.116, 19.255], [1.757, 4.166, 23.533], [8.302, 2.421, 23.906], [9.0, 6.99, 17.942], [0.292, 7.67, 22.134], [6.194, 9.483, 11.289], [8.265, 7.671, 21.933], [8.268, 0.621, 19.868], [7.721, 6.673, 16.336], [9.474, 9.29, 20.137], [0.618, 9.416, 23.95], [2.52, 3.65, 15.561], [0.746, 5.725, 16.797], [8.535, 5.281, 15.163], [2.21, 1.814, 16.613], [9.714, 10.379, 14.892], [2.523, 8.789, 14.169], [1.067, 7.492, 18.873], [9.086, 4.247, 18.439], [3.447, 5.23, 17.8], [7.366, 8.194, 15.104], [1.769, 9.604, 20.073], [6.331, 9.672, 14.843], [6.269, 2.83, 16.384], [2.438, 5.342, 16.258], [3.696, 3.208, 13.77], [3.153, 6.204, 14.819], [4.027, 7.77, 18.292], [0.035, 5.979, 18.493], [2.939, 0.053, 14.393], [7.716, 10.18, 13.311], [0.637, 2.57, 16.951], [7.367, 0.566, 15.668], [2.926, 7.233, 13.201], [3.798, 8.42, 11.923], [8.165, 3.836, 12.837]]}, "structure_after_r2SCAN": {"cell_angstrom": [10.5, 10.5, 29.0], "elements": "O Si O O O O Si O O O Si O O O Si O O Si O Si O Si O O O Si O Si Si O Si Si O O O O Si O O O O O Si O O O O O Si Si Si Si O O O O O O O O Si O O Si Si Si O O Si O Si O Hf O O O Hf Hf Hf O O O Hf Hf O O O Hf Hf O O Hf O O O O Hf O O Hf Hf Hf O O O O O O Hf O Hf O O O O O Hf O Hf Hf O Hf O Hf O O O O O O Hf O Hf O O O O O Hf Hf O O O O O Ti Pm O O O O O O Ti O Ti Pm O O Ti Ti O O O Ti O O", "tags": "10101111011001011011101010001011110111000010000100101010010000010110110022222221112212211212111112211222112221112121212121212121221122121211121111111111111111111111111", "positions_angstrom": [[4.903, 10.361, 13.317], [9.276, 6.598, 8.761], [1.7, 10.573, 10.77], [2.996, 5.014, 5.044], [9.238, 2.694, 10.108], [8.455, 8.383, 11.539], [8.842, 4.236, 14.058], [0.032, 0.772, 12.773], [1.563, 6.036, 6.775], [8.471, 6.193, 10.087], [1.336, 1.129, 11.977], [9.256, 2.443, 7.328], [2.486, 1.594, 8.768], [2.652, 1.367, 12.98], [8.118, 1.306, 7.217], [8.558, 0.258, 10.72], [3.918, 5.926, 12.27], [5.619, 5.34, 8.315], [4.184, 0.638, 10.884], [2.968, 0.42, 9.816], [6.187, 2.36, 13.699], [3.418, 9.474, 7.298], [0.179, 4.825, 10.935], [8.483, 7.932, 8.242], [1.531, 0.632, 15.17], [4.455, 5.193, 5.747], [5.246, 6.572, 5.384], [1.819, 4.564, 6.111], [7.001, 2.263, 15.152], [4.248, 5.209, 7.405], [4.736, 9.848, 11.739], [0.218, 3.378, 10.196], [5.566, 5.802, 16.289], [-0.096, 4.425, 13.599], [0.328, 7.123, 8.707], [6.558, 6.475, 11.88], [7.755, 9.8, 11.739], [1.242, 6.63, 12.545], [0.644, 3.569, 8.616], [4.739, 2.2, 7.461], [10.146, 8.079, 6.333], [4.772, 8.794, 6.722], [8.094, 6.84, 11.513], [6.522, 4.073, 7.796], [7.016, 1.912, 6.183], [3.622, 9.763, 8.901], [6.17, 6.789, 7.843], [6.848, 2.166, 11.046], [5.922, 2.996, 6.705], [5.887, 7.631, 6.469], [8.028, 1.619, 10.075], [8.675, 8.676, 6.817], [3.767, 1.853, 15.425], [8.685, 10.321, 6.866], [1.238, 2.559, 11.147], [0.257, 4.085, 6.008], [2.465, 3.141, 6.632], [9.144, 6.263, 12.577], [2.119, 8.528, 7.151], [7.323, 1.287, 8.632], [10.026, 3.853, 7.462], [3.101, 0.407, 6.565], [5.366, 3.873, 5.445], [5.256, 5.594, 11.477], [0.922, 7.451, 7.214], [6.717, 3.092, 12.324], [5.441, 4.055, 12.077], [9.201, 5.213, 7.862], [0.076, 5.544, 12.385], [5.247, 5.377, 9.874], [3.167, 1.871, 7.313], [7.318, 8.254, 5.979], [9.124, 2.67, 22.043], [7.769, 9.674, 23.504], [2.518, 6.17, 23.513], [7.769, 6.169, 23.505], [9.137, 6.169, 22.036], [6.467, 4.417, 23.142], [9.137, 9.671, 22.035], [8.967, 6.351, 19.894], [4.195, 0.849, 18.088], [6.486, 9.828, 19.11], [1.222, 7.92, 23.143], [6.474, 7.92, 23.135], [2.827, 2.972, 17.703], [7.71, 0.934, 21.553], [5.319, 2.672, 23.571], [-0.452, 3.041, 18.416], [7.573, 7.845, 19.333], [2.461, 4.412, 21.562], [0.595, 4.844, 18.862], [1.214, 0.922, 23.15], [9.927, 9.457, 16.338], [3.757, 9.602, 19.867], [6.128, 7.888, 17.641], [4.734, 9.862, 15.795], [4.852, 9.503, 17.897], [0.066, 2.67, 23.573], [4.99, 4.418, 21.758], [4.875, 2.654, 17.631], [7.176, 4.311, 19.464], [3.884, 6.17, 22.041], [-0.259, 4.418, 21.76], [5.329, 6.175, 23.563], [8.534, 2.776, 14.831], [6.34, 6.242, 19.55], [2.473, 7.922, 21.559], [4.988, 0.924, 21.759], [3.872, 2.671, 22.05], [9.199, 1.079, 18.126], [2.503, 1.006, 19.41], [3.369, 6.191, 19.884], [5.33, 9.669, 23.565], [1.112, 2.549, 19.625], [4.999, 7.922, 21.747], [5.141, 4.365, 18.632], [6.467, 0.923, 23.142], [3.701, 2.658, 19.996], [3.884, 9.672, 22.043], [-0.098, 9.876, 18.144], [2.51, 2.673, 23.531], [2.31, 8.101, 19.524], [7.711, 4.411, 21.554], [4.768, 6.29, 18.046], [0.077, 6.174, 23.567], [1.458, 0.673, 17.669], [2.518, 9.673, 23.515], [8.725, 2.754, 19.994], [-0.26, 0.924, 21.76], [2.459, 0.934, 21.564], [2.494, 4.259, 19.348], [6.482, 2.325, 18.907], [1.216, 4.417, 23.149], [7.761, 2.672, 23.522], [8.501, 7.247, 17.559], [-0.249, 7.921, 21.75], [6.236, 9.6, 11.216], [7.724, 7.922, 21.549], [7.734, 0.858, 19.48], [7.222, 6.746, 16.021], [8.936, 9.54, 19.775], [0.076, 9.667, 23.566], [2.156, 3.88, 15.2], [0.283, 5.946, 16.431], [8.176, 5.377, 14.947], [1.86, 2.102, 16.3], [9.685, 11.013, 14.802], [2.579, 9.028, 13.942], [0.57, 7.742, 18.509], [8.545, 4.463, 18.04], [2.916, 5.456, 17.478], [6.786, 8.217, 14.774], [1.267, 9.832, 19.748], [6.215, 9.877, 14.62], [6.167, 3.107, 16.182], [1.989, 5.559, 15.906], [3.682, 3.286, 13.682], [2.921, 6.544, 14.696], [3.506, 8.024, 17.879], [-0.45, 6.247, 18.113], [3.191, 0.111, 14.524], [7.748, 10.295, 13.282], [0.166, 2.688, 16.517], [7.182, 0.716, 15.607], [2.84, 7.398, 13.039], [3.856, 8.509, 11.771], [8.032, 3.922, 12.655]]}, "notes_on_the_results": {"known_limit": "Where our DFT code holds a lanthanide's 4f shell in the core, it uses pslibrary's PAW files with an added f projector. That projector was set by agreement with VASP, so a repeat in VASP isn't wholly independent. "}, "run_times": ["melt and quench of 2 cells with the learned potential PET-MAD, 64 runs (167 atoms): 2,032 to 8,424 s each on 4 vCPUs (AMD EPYC, Intel Xeon).", "r²SCAN relaxation in our DFT code, 128 runs (167 atoms): 123 to 1,285 s each on 16 vCPUs (AMD EPYC, Intel Xeon).", "HSE06 single point in our DFT code, 4 runs (167 atoms): 502 to 1,219 s each on 16 vCPUs (AMD EPYC, Intel Xeon)."]}